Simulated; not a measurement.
{"formula": "C15H7NO3", "space_group": "P2_1", "property": "band gap", "method": {"name": "HSE06, without phonons or spin–orbit coupling, but for the values that name the coupling", "program": "dft", "known_error": ""}, "notes": ["HSE06's band edges were sought on its k-mesh, at points where the ground state's bands lie at or near their edges, and where its own levels pointed to a narrower gap. So a place that symmetry doesn't fix is usually taken from those bands, and is only rough.", "Coordinates of k are in the reciprocal axes of the conventional cell."], "values": {"band_gap_eV": 2.12, "gap_type": "direct", "valence_top_at": "near k = (0, 0.43, 0)", "conduction_bottom_at": "near k = (0, 0.43, 0)", "least_direct_gap_eV": 2.12, "band_gap_with_spin_orbit_eV": 2.11}, "structure": {"cell": {"a": 7.647, "b": 5.234, "c": 12.366, "beta": 91.2}, "sites": [["C", "2a", 0.0166, 0, 0.1729], ["C", "2a", 0.0581, 0.1705, 0.0913], ["C", "2a", 0.0672, 0.1457, 0.667], ["C", "2a", 0.0985, 0.6233, 0.2843], ["C", "2a", 0.1376, 0.8066, 0.2031], ["C", "2a", 0.1456, 0.9766, 0.5826], ["C", "2a", 0.1518, 0.5305, 0.7709], ["C", "2a", 0.1826, 0.3387, 0.6891], ["C", "2a", 0.2185, 0.1569, 0.0398], ["C", "2a", 0.2222, 0.4395, 0.314], ["C", "2a", 0.3027, 0.7961, 0.1524], ["C", "2a", 0.3305, 0.3142, 0.6144], ["C", "2a", 0.3401, 0.9745, 0.0707], ["C", "2a", 0.3851, 0.4322, 0.2649], ["C", "2a", 0.4246, 0.607, 0.1858], ["H", "2a", 0.0368, 0.8163, 0.9306], ["H", "2a", 0.1901, 0.3022, 0.3759], ["H", "2a", 0.2472, 0.2933, 0.9765], ["H", "2a", 0.3869, 0.02, 0.501], ["H", "2a", 0.4668, 0.9668, 0.0329], ["H", "2a", 0.4801, 0.2882, 0.2882], ["H", "2a", 0.4482, 0.0988, 0.8513], ["O", "2a", 0.0898, 0.7775, 0.5457], ["O", "2a", 0.2543, 0.7059, 0.7934], ["O", "2a", 0.4548, 0.4567, 0.6026], ["N", "2a", 0.3006, 0.0931, 0.5554]], "relaxed_in": "r²SCAN+rVV10", "starting_structure": "a measured one from the Crystallography Open Database"}, "ground_state": {"method": "r²SCAN+rVV10", "program": "dft", "energy_above_hull_meV_per_atom": 224, "band_gap_eV": 1.59, "magnetic_order": "none"}, "notes_on_the_results": {"notes": ["The gap with spin–orbit coupling is HSE06's, less the 0.01 eV that the coupling takes from the gap in r²SCAN on this structure.", "The remaining notes are on the crystal's structure and ground state.", "Its volume ends 6% smaller than in the measured structure from which it began. The calculation leaves out thermal and zero-point expansion."]}, "run_times": {"this_property": ["HSE06 single point with band energies (52 atoms, 30 k-points, bands at 7 k-points): 24 s on 32 vCPUs (AMD EPYC).", "r²SCAN single point, 2 runs (52 atoms): 6 s (24 k-points) and 27 s (80 k-points) on 16 vCPUs.", "r²SCAN single point with band energies, 3 runs (52 atoms, 24 k-points): from 14 s (bands at 9 k-points) to 36 s (bands at 73 k-points) on 16 vCPUs (Intel Xeon), summing to 76 s.", "r²SCAN+SOC single point with band energies (52 atoms, 24 k-points, with a search for the band edges over many further k-points): 2.7 min on 16 vCPUs (Intel Xeon).", "Together these used 86 vCPU-minutes.", "Of these, the runs added for a study of the band edges with spin–orbit coupling (methods run: r²SCAN, r²SCAN+SOC) used 73 vCPU-minutes.", "A calculation may also rest on runs that weren't added for it."]}}